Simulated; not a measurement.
{"formula": "Sc5NiTe2", "space_group": "Pbam", "property": "altermagnetism and spin splitting", "method": {"name": "r²SCAN", "program": "dft", "known_error": "Its classing of a given order agreed with a second analysis for all 137 antiferromagnets in our tests, so it is as sure as the calculated order and structure."}, "notes": ["The values leave out spin–orbit coupling.", "The remaining notes are on the crystal's structure and ground state.", "r²SCAN can give a metal moments that are too large, or that the real one lacks, and can choose the wrong order."], "values": {"is_altermagnet": false, "largest_spin_moment_within_a_sphere_μB": 0.48, "best_other_order_less_best_altermagnet_meV_per_magnetic_atom": -3.6}, "structure": {"cell": {"a": 7.353, "b": 11.534, "c": 4.144}, "sites": [["Sc", "2a", 0, 0, 0], ["Sc", "4g", 0.1382, 0.306, 0], ["Sc", "4h", 0.1799, 0.5657, 0.5], ["Ni", "2c", 0, 0.5, 0], ["Te", "4h", 0.0667, 0.826, 0.5]], "relaxed_in": "r²SCAN", "starting_structure": "a calculated one from the Alexandria database"}, "ground_state": {"method": "r²SCAN", "program": "dft", "energy_above_hull_meV_per_atom": 80, "magnetic_order": "antiferromagnetic"}, "notes_on_the_results": {"notes": ["In the calculated order, spins are parallel out to 4.14 Å, and opposed in half of the Sc1–Sc1 pairs at 6.84 Å and in all at 7.35 Å. An element's sites are numbered as they come in the structure. The real crystal's pattern can be another.", "It isn't an altermagnet, since a translation takes one spin's atoms to the other's, which makes the two spins' bands the same at every k-point. Of the orders that were searched, the best altermagnet lies within 4 meV per magnetic atom of it, which is too close to rank."]}}